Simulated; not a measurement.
{"material": "amorphous SiO₂/largely crystalline HfO₂ with an oxide layer of 75% Ge and 25% Zr", "family": "dipole layers between amorphous silica and largely crystalline hafnia", "design": {"dopant": "Zr", "codopant": "Ge", "share": 75}, "added_cations_1e14_per_cm2": {"Ge": 5.44, "Zr": 1.81}, "method": "Learned potentials made this structure. NEP89 quenched the two films, and PET-MAD relaxed them, and then, with every mass set to 25 u, melted the middle of the stack at 5000 K, held it at 3200 K for 4.5 ps, cooled it to 1400 K in 9 ps and then to 100 K, and relaxed it. r²SCAN at 500 eV (PAW, Γ point, dipole correction) then relaxed it for up to 12 steps, towards 0.12 eV/Å. Atoms tagged 0 stayed where the potentials put them, and those tagged 2 moved as one body. The undoped stacks' and crystalline oxides' values were calculated beforehand in the DFT code, with the same PAW files. A threshold shift is the vacuum step of a blank, which is the same stack with a layer of HfO₂, less this stack's.", "check_against_measurements": "This method missed its check: for six elements, differences between mean shifts were 0.32 V off, where 0.25 was allowed and predicting no change gives 0.44. That supports a large change's direction, and not its size. The other quantities are unchecked. No measured shift was compared for Ge. No measured shift was compared for Zr.", "limits": "There is no silicon channel, gate metal or fixed charge, and the layer was put at the interface by hand. The potentials have no explicit long-range electrostatics. PET-MAD's energies favour large dipoles more than r²SCAN's do, so it probably exaggerates differences between layers. The slab's free faces can set its gap. The melt's height is fixed by an assumed volume for each oxide, which the added thickness mostly repeats.", "note": "This is one small glass. Its step scatters from glass to glass by 0.6 to 1.2 V, depending on the layer, so only the mean of many is a prediction. A state's shares are as the DFT code divides it among the atoms, and another division would give other shares.", "zero_of_the_shifts": "The blank only adds HfO₂ to HfO₂, which should shift nothing, yet its vacuum step lies 0.26 ± 0.05 V from that of the stack with no layer, for an unknown cause. So the zero of these shifts is unsure by about that much, and those from the blank were mostly more negative than the measured ones. This layer's mean shift is negative from the blank and positive from the stack with no layer, so the calculation doesn't show which way it moves a threshold.", "threshold_shift_of_all_cells_V": {"mean": -0.076, "standard_error": 0.07, "cells": 124, "mean_from_the_stack_with_no_layer": 0.179}, "r2SCAN": {"vacuum_step_hafnia_less_silica_eV": -1.389, "slab_gap_eV": 4.017, "highest_filled_state_shares": {"Si": 0.0, "O": 0.95, "Hf": 0.04, "Ge": 0.0, "Zr": 0.0}, "lowest_empty_state_shares": {"Si": 0.01, "O": 0.58, "Hf": 0.1, "Ge": 0.3, "Zr": 0.01}, "threshold_shift_V": -0.084, "largest_force_left_eV_per_angstrom": 0.059, "dopants": {"Ge": {"effective_coordination_number": 3.94, "oxygen_bond_angstrom": 1.758, "share_of_its_oxygens_on_Si": 0.4, "share_of_its_oxygens_on_Hf": 0.45}, "Zr": {"effective_coordination_number": 4.89, "oxygen_bond_angstrom": 2.026, "share_of_its_oxygens_on_Si": 0.11, "share_of_its_oxygens_on_Hf": 0.78}}, "Si_O_Si_bridges": 43, "oxygens_on_one_Si": 10, "O_O_bonds": 0}, "structure_from_the_learned_potentials": {"cell_angstrom": [10.5, 10.5, 29.0], "elements": "Si Si O O O O O Si O O Si O O O Si O O O Si O O Si Si O O O O Si O O O O Si O Si O Si O Si O O O O O Si O Si Si Si O O Si Si O O O O O O Si O O O O O Si O Si Si O Si O O O O Hf O Hf Hf Hf O O O O O O Hf Hf Hf O O O Hf Hf Hf O O O O O Hf O O O O Hf Hf O O Hf O Hf O O O Hf Hf O O O Hf Hf O O Hf O Hf Hf O Hf O Hf O O O O O O O O O O O O O O Ge O O Ge O Ge O O O O O Zr Zr Ge O O Ge O O O O Ge", "tags": "000111010100000011001001000110110001111011011111100000000101101100010110222122122112112112122112112122221111222212121212121111222122111111112222111111111111111111111111", "positions_angstrom": [[7.484, 8.54, 6.188], [7.099, 0.85, 6.177], [1.597, 6.34, 5.846], [4.304, 9.045, 13.627], [4.882, 4.556, 11.904], [6.826, 8.518, 11.23], [4.735, 9.194, 8.855], [2.122, 7.579, 11.2], [6.748, 2.186, 5.31], [9.701, 2.191, 11.17], [2.865, 2.581, 6.313], [6.34, 3.605, 7.421], [8.898, 7.745, 6.235], [1.711, 3.65, 5.876], [1.023, 4.974, 6.487], [5.766, 0.5, 7.076], [2.251, 4.701, 12.374], [7.051, 6.002, 12.049], [5.43, 6.338, 5.952], [4.28, 2.982, 5.673], [7.159, 3.351, 12.116], [6.027, 9.98, 8.327], [9.657, 0.68, 8.007], [8.421, 7.913, 13.254], [5.428, 6.012, 7.567], [2.886, 7.628, 7.803], [1.308, 4.886, 8.089], [1.827, 4.422, 13.926], [1.019, 6.573, 10.579], [9.919, 5.189, 6.296], [6.582, 0.193, 9.659], [8.993, 7.095, 10.669], [6.574, 5.019, 8.203], [10.076, 2.051, 8.801], [5.82, 3.424, 5.88], [1.437, 3.121, 10.038], [6.775, 10.14, 11.172], [1.484, 2.829, 13.978], [3.471, 5.098, 11.362], [6.456, 7.503, 5.522], [8.912, 1.093, 14.185], [9.786, 4.666, 9.896], [7.07, 8.876, 7.736], [3.479, 6.718, 11.369], [6.441, 4.619, 11.435], [6.517, 4.742, 9.795], [7.844, 7.376, 11.794], [4.313, 0.039, 12.993], [9.551, 0.556, 10.943], [3.097, 2.569, 7.912], [2.08, 8.963, 5.716], [1.762, 10.338, 6.547], [2.645, 7.499, 6.198], [8.332, 1.097, 7.196], [2.472, 10.2, 7.991], [7.482, 9.965, 5.376], [10.321, 6.966, 8.246], [2.438, 8.75, 10.139], [4.007, 6.961, 5.508], [10.139, 6.303, 9.807], [3.011, 0.151, 12.026], [2.395, 1.121, 5.792], [9.472, 10.35, 9.419], [3.409, 4.598, 9.796], [0.201, 0.15, 6.876], [9.241, 6.435, 7.125], [7.943, 5.784, 7.816], [10.322, 3.11, 9.984], [3.154, 8.936, 8.724], [1.63, 8.238, 12.603], [2.353, 3.779, 8.887], [5.884, 4.93, 5.224], [5.727, 4.138, 21.76], [5.73, 7.639, 21.753], [8.255, 0.645, 21.954], [0.329, 7.695, 19.619], [8.252, 7.643, 21.951], [4.471, 0.639, 23.337], [2.86, 2.217, 18.251], [9.72, 4.141, 23.349], [3.001, 7.636, 21.944], [4.398, 9.354, 19.836], [1.717, 7.598, 18.168], [0.48, 0.652, 21.756], [7.824, 2.064, 16.205], [4.376, 5.817, 20.018], [4.472, 4.137, 23.342], [7.629, 2.774, 13.98], [3.085, 9.317, 18.22], [5.761, 2.391, 23.717], [8.457, 6.604, 15.733], [0.476, 4.139, 21.766], [9.721, 7.642, 23.338], [7.99, 2.314, 18.244], [5.615, 4.198, 19.585], [3.321, 2.385, 23.772], [2.836, 2.245, 16.278], [9.415, 0.616, 17.622], [0.512, 9.394, 23.7], [4.153, 0.617, 18.122], [1.889, 9.39, 22.233], [0.479, 7.638, 21.755], [3.005, 0.642, 21.946], [3.322, 9.387, 23.758], [4.22, 7.512, 18.147], [0.332, 0.639, 19.582], [5.464, 0.647, 19.642], [0.655, 5.405, 14.555], [8.571, 5.897, 23.77], [9.724, 0.643, 23.34], [5.732, 0.649, 21.758], [1.885, 2.389, 22.246], [1.616, 5.922, 20.144], [5.76, 9.39, 23.704], [4.389, 2.559, 19.626], [7.137, 5.891, 22.242], [0.409, 4.138, 19.652], [8.252, 4.142, 21.963], [9.638, 5.725, 19.683], [3.322, 5.892, 23.768], [5.575, 7.624, 19.643], [7.139, 9.394, 22.241], [1.618, 2.32, 20.088], [4.447, 4.562, 17.723], [8.172, 9.332, 18.391], [6.888, 2.414, 20.052], [4.47, 7.636, 23.332], [1.884, 5.886, 22.245], [8.574, 9.392, 23.769], [8.256, 6.018, 18.249], [0.511, 5.894, 23.716], [7.137, 2.393, 22.248], [9.589, 9.54, 19.802], [7.125, 4.176, 18.109], [6.452, 8.92, 15.246], [1.838, 4.144, 18.249], [6.943, 5.922, 20.024], [8.796, 9.347, 15.986], [6.947, 7.664, 18.081], [1.609, 9.387, 20.074], [8.573, 2.392, 23.776], [5.76, 5.89, 23.709], [0.513, 2.389, 23.719], [3.001, 4.138, 21.96], [8.175, 0.207, 11.695], [5.67, 0.281, 12.163], [7.973, 8.127, 14.937], [9.67, 2.517, 19.356], [3.098, 4.707, 14.863], [8.87, 0.645, 15.847], [9.444, 7.706, 18.144], [9.638, 5.219, 15.431], [0.249, 10.348, 11.704], [6.92, 9.322, 20.088], [4.997, 6.701, 15.335], [3.63, 9.195, 16.274], [1.65, 0.537, 18.119], [2.981, 5.936, 18.563], [4.815, 4.787, 15.706], [4.746, 8.423, 15.215], [6.055, 3.605, 14.839], [1.502, 0.135, 14.392], [2.496, 1.589, 14.728], [6.931, 0.559, 18.247], [4.117, 1.238, 14.087], [8.853, 4.176, 14.322], [9.619, 4.797, 17.127], [1.553, 9.986, 12.745]]}, "structure_after_r2SCAN": {"cell_angstrom": [10.5, 10.5, 29.0], "elements": "Si Si O O O O O Si O O Si O O O Si O O O Si O O Si Si O O O O Si O O O O Si O Si O Si O Si O O O O O Si O Si Si Si O O Si Si O O O O O O Si O O O O O Si O Si Si O Si O O O O Hf O Hf Hf Hf O O O O O O Hf Hf Hf O O O Hf Hf Hf O O O O O Hf O O O O Hf Hf O O Hf O Hf O O O Hf Hf O O O Hf Hf O O Hf O Hf Hf O Hf O Hf O O O O O O O O O O O O O O Ge O O Ge O Ge O O O O O Zr Zr Ge O O Ge O O O O Ge", "tags": "000111010100000011001001000110110001111011011111100000000101101100010110222122122112112112122112112122221111222212121212121111222122111111112222111111111111111111111111", "positions_angstrom": [[7.484, 8.54, 6.188], [7.099, 0.85, 6.177], [1.597, 6.34, 5.846], [4.616, 8.765, 13.346], [5.041, 4.48, 11.855], [7.002, 8.489, 11.184], [4.735, 9.194, 8.855], [2.211, 7.471, 11.168], [6.748, 2.186, 5.31], [9.888, 2.112, 11.218], [2.865, 2.581, 6.313], [6.34, 3.605, 7.421], [8.898, 7.745, 6.235], [1.711, 3.65, 5.876], [1.023, 4.974, 6.487], [5.766, 0.5, 7.076], [2.429, 4.521, 12.18], [7.172, 5.96, 12.033], [5.43, 6.338, 5.952], [4.28, 2.982, 5.673], [7.401, 3.292, 11.887], [6.027, 9.98, 8.327], [9.657, 0.68, 8.007], [8.722, 7.802, 13.106], [5.428, 6.012, 7.567], [2.886, 7.628, 7.803], [1.308, 4.886, 8.089], [2.16, 4.218, 13.743], [1.118, 6.464, 10.536], [9.919, 5.189, 6.296], [6.676, 0.179, 9.608], [9.084, 7.033, 10.577], [6.574, 5.019, 8.203], [10.076, 2.051, 8.801], [5.82, 3.424, 5.88], [1.505, 3.097, 10.008], [6.896, 10.101, 11.101], [1.733, 2.645, 13.829], [3.652, 5.027, 11.252], [6.456, 7.503, 5.522], [9.443, 0.853, 13.831], [9.838, 4.608, 9.896], [7.07, 8.876, 7.736], [3.596, 6.645, 11.305], [6.598, 4.575, 11.386], [6.566, 4.767, 9.771], [7.99, 7.31, 11.721], [4.453, -0.196, 12.87], [9.672, 0.489, 10.935], [3.097, 2.569, 7.912], [2.08, 8.963, 5.716], [1.762, 10.338, 6.547], [2.645, 7.499, 6.198], [8.332, 1.097, 7.196], [2.472, 10.2, 7.991], [7.482, 9.965, 5.376], [10.321, 6.966, 8.246], [2.464, 8.685, 10.139], [4.007, 6.961, 5.508], [10.23, 6.23, 9.766], [3.086, -0.017, 12.007], [2.395, 1.121, 5.792], [9.525, 10.323, 9.406], [3.532, 4.567, 9.686], [0.201, 0.15, 6.876], [9.241, 6.435, 7.125], [7.943, 5.784, 7.816], [10.395, 3.07, 9.996], [3.154, 8.936, 8.724], [1.723, 8.091, 12.594], [2.39, 3.783, 8.86], [5.884, 4.93, 5.224], [6.456, 3.958, 21.394], [6.458, 7.459, 21.387], [8.984, 0.465, 21.588], [1.004, 7.501, 19.255], [8.981, 7.463, 21.585], [5.2, 0.458, 22.971], [3.544, 2.053, 17.972], [10.449, 3.961, 22.983], [3.73, 7.456, 21.578], [5.107, 9.198, 19.496], [2.377, 7.399, 17.824], [1.209, 0.472, 21.39], [8.499, 1.931, 15.838], [5.076, 5.636, 19.637], [5.201, 3.957, 22.976], [8.126, 2.533, 13.611], [3.724, 9.158, 17.934], [6.49, 2.211, 23.351], [8.873, 6.38, 15.521], [1.205, 3.959, 21.4], [10.45, 7.462, 22.972], [8.692, 2.197, 17.862], [6.29, 4.01, 19.238], [4.05, 2.204, 23.406], [3.212, 2.165, 16.048], [10.125, 0.446, 17.215], [1.241, 9.213, 23.334], [4.839, 0.45, 17.757], [2.618, 9.209, 21.867], [1.207, 7.458, 21.389], [3.734, 0.462, 21.58], [4.051, 9.207, 23.392], [4.894, 7.359, 17.803], [1.01, 0.472, 19.238], [6.184, 0.476, 19.271], [1.076, 5.266, 14.386], [9.3, 5.717, 23.404], [10.453, 0.463, 22.974], [6.46, 0.469, 21.392], [2.614, 2.209, 21.88], [2.321, 5.748, 19.795], [6.489, 9.21, 23.338], [5.106, 2.365, 19.319], [7.866, 5.711, 21.876], [1.09, 3.97, 19.313], [8.981, 3.962, 21.597], [10.338, 5.546, 19.301], [4.051, 5.712, 23.402], [6.258, 7.466, 19.283], [7.868, 9.213, 21.875], [2.328, 2.145, 19.739], [5.05, 4.307, 17.356], [8.862, 9.166, 18.024], [7.614, 2.246, 19.69], [5.198, 7.456, 22.966], [2.613, 5.706, 21.879], [9.302, 9.212, 23.403], [8.886, 5.846, 17.914], [1.24, 5.714, 23.35], [7.866, 2.213, 21.882], [10.3, 9.369, 19.424], [7.732, 4.006, 17.76], [6.783, 8.702, 15.047], [2.497, 3.992, 17.928], [7.644, 5.752, 19.668], [9.191, 9.185, 15.726], [7.608, 7.512, 17.723], [2.32, 9.191, 19.717], [9.302, 2.211, 23.41], [6.489, 5.71, 23.343], [1.242, 2.208, 23.353], [3.73, 3.958, 21.594], [8.247, 0.26, 11.664], [5.738, 0.219, 12.014], [8.312, 7.927, 14.794], [10.377, 2.33, 18.99], [3.518, 4.434, 14.56], [9.503, 0.472, 15.503], [10.106, 7.515, 17.79], [10.025, 4.993, 15.124], [0.344, 10.162, 11.618], [7.625, 9.158, 19.724], [5.415, 6.42, 14.996], [3.995, 8.939, 15.953], [2.336, 0.36, 17.806], [3.657, 5.767, 18.2], [5.279, 4.476, 15.326], [5.107, 8.139, 14.921], [6.539, 3.241, 14.545], [1.618, -0.008, 14.372], [2.723, 1.405, 14.603], [7.65, 0.418, 17.883], [4.31, 0.926, 14.031], [9.261, 4.039, 13.922], [10.098, 4.487, 16.79], [1.621, 9.837, 12.715]]}, "run_times": ["melt and quench of 2 cells with the learned potential PET-MAD, 64 runs (168 atoms): 2,061 to 5,232 s each on 4 vCPUs (AMD EPYC, Intel Xeon).", "r²SCAN relaxation, 128 runs (168 atoms): 105 to 713 s each on 16 vCPUs (AMD EPYC, Intel Xeon).", "HSE06 single point, 3 runs (168 atoms): 410 to 518 s each on 16 vCPUs (AMD EPYC)."]}